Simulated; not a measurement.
{"formula": "Nb6NiAl2", "space_group": "P-62m", "property": "optical response and colour of a metal", "method": {"name": "r²SCAN", "program": "dft", "known_error": "In our tests on 21 metals, its reflectance near 633 nm missed the measured one by 4 percentage points in the median, but by 19 to 28 in copper, TiN and AuAl₂, and in an earlier test by 38 in VN."}, "notes": ["The spectrum is that of independent particles, without local fields or spin–orbit coupling. The free electrons' damping isn't calculated, but taken as 0.1 eV. The transitions between bands are smeared by 0.1 eV, and their lifetimes, which would smooth peaks and dips, are left out.", "A reflectance is a flat surface's at normal incidence, and the colour is that of its mirror reflection in daylight. They and ε are means over polarisations. The film is free-standing and has that mean ε, and the sunlight is AM1.5G. The sphere is far smaller than the wavelength, and a value for a range is a mean over photon energy.", "The lowest plasmon is taken as the first energy at which ε₁ rises through zero with an ε₂ under 2, or under 5 if that zero is sharp. The strongest peak of energy loss can lie far higher. Over 8 eV ε₁ often grazes zero, so the plasmon can be many eV wide, and another zero could have counted. Its energy hasn't been tested against measurement."], "values": {"unscreened_plasma_energy_of_free_electrons_eV": 2.89, "least_unscreened_plasma_energy_over_polarisations_eV": 2.05, "polarisation_of_plasmon_and_onset": "along c", "lowest_plasmon_eV": 19.05, "interband_onset_eV": null, "reflectance_percent": {"450 nm": 54, "550 nm": 57, "633 nm": 59, "650 nm": 59}, "permittivity_at_633_nm": {"ε1": 1.1, "ε2": 30}, "interband_ε2": {"0.5 eV": 52, "0.75 eV": 49, "1 eV": 49, "1.25 eV": 40, "1.5 eV": 36, "2 eV": 29, "3 eV": 20, "5 eV": 11}, "colour_CIELAB": {"L*": 80, "a*": 2, "b*": 3, "C*": 3}, "sunlight_absorbed_by_an_opaque_piece_percent": 40, "daylight_through_a_10_nm_film_percent": 18, "width_of_hyperbolic_range_eV": 0.0, "absorption_of_a_small_sphere_in_water_um2_per_um3": {"400 to 700 nm": 12, "700 to 1350 nm": 3.7}, "mean_interband_ε2_from_800_to_2500_nm": 44}, "structure": {"cell": {"a": 7.182, "c": 3.418}, "sites": [["Nb", "3f", 0.4056, 0, 0], ["Nb", "3g", 0.747, 0, 0.5], ["Ni", "1a", 0, 0, 0], ["Al", "2d", "1/3", "2/3", 0.5]], "relaxed_in": "r²SCAN", "starting_structure": "a calculated one from the Alexandria database"}, "ground_state": {"method": "r²SCAN", "program": "dft", "energy_above_hull_meV_per_atom": 97, "magnetic_order": "none"}, "notes_on_the_results": {"notes": ["The free electrons' plasma energy is 2.89 eV (2.1 across c and 4.1 along c). The plasmon is given for light polarised along c, where the crystal conducts best. That polarisation's ε₁ first rises through zero at 1.41 eV, but with an ε₂ of 31 that is too damped to count as a plasmon. The lowest zero that is sharp, or has little loss, is the plasmon at 19.05 eV.", "For light polarised along c, the ε₂ of the transitions between bands is already over 1 at 0.3 eV, the lowest energy that is looked at, so no onset is given. A clear window, in which it stays under 1 just above the plasmon, is looked for only where the plasmon lies under 5 eV.", "At 633 nm, by axis, ε is 1.7 + 30i across c and −0.21 + 29i along c.", "The absorption of a small sphere of it in water has no strong, clear peak between 0.5 and 5 eV, but rises to 48 μm² per μm³ by 5 eV. The sphere's plasmon needs ε₁ near −3.5 and a small ε₂.", "From 0.3 eV, the lowest energy that is looked at, to 1.41 eV, ε₁ is negative for one polarisation and positive for another, and that is the widest of several such stretches. But to count as hyperbolic it has to be larger in size than ε₂ in both, and no such range is 0.05 eV wide. Within that stretch it comes nearest at 0.52 eV, where ε is 30 + 38i across c and −56 + 89i along c."]}, "run_times": {"this_property": ["r²SCAN single point with independent-particle optics (9 atoms, 468 k-points, 134 bands, k·p interpolation between the k-points): 2.1 min on 4 vCPUs (Intel Xeon)."]}}